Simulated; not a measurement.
{"formula": "NaCaAsO4", "space_group": "Pnma", "property": "electric field gradients and quadrupole couplings", "method": {"name": "r²SCAN", "program": "dft", "known_error": "In our tests on 74 crystals, 83 quadrupole couplings of various elements lay typically 10% from the measured ones, and within 25% four times in five, though small ones can be far off."}, "notes": ["The gradients are for atoms at rest. Vzz is the tensor's principal value of largest size. A coupling is the size of eQVzz/h, for the isotope's tabulated quadrupole moment Q (Stone, IAEA, INDC(NDS)-0833, 2021). A site's number counts its element's sites in the structure's order.", "The remaining notes are on the crystal's structure and ground state.", "The gap in r²SCAN is typically 20 to 30% too narrow, by our tests."], "caution": "The crystal's structure or ground state is in some doubt; see the notes after the results.", "values": {"sites": {"Na": {"Vzz_1e21_V_per_m2": 1.03, "asymmetry": 0.61, "isotope": "23Na", "quadrupole_coupling_size_MHz": 2.59, "highest_NQR_line_MHz": 1.38}, "Ca": {"Vzz_1e21_V_per_m2": 2.91, "asymmetry": 0.04, "isotope": "43Ca", "quadrupole_coupling_size_MHz": 2.87, "highest_NQR_line_MHz": 0.616}, "As": {"Vzz_1e21_V_per_m2": -3.16, "asymmetry": 0.8, "Vzz_axis": "towards a neighbouring O", "isotope": "75As", "quadrupole_coupling_size_MHz": 23.8, "highest_NQR_line_MHz": 13.1}, "O1": {"Vzz_1e21_V_per_m2": 12.6, "asymmetry": 0.03, "isotope": "17O", "quadrupole_coupling_size_MHz": 7.8, "highest_NQR_line_MHz": 2.34}, "O2": {"Vzz_1e21_V_per_m2": 13.1, "asymmetry": 0.07, "isotope": "17O", "quadrupole_coupling_size_MHz": 8.09, "highest_NQR_line_MHz": 2.42}, "O3": {"Vzz_1e21_V_per_m2": 11.9, "asymmetry": 0.0, "isotope": "17O", "quadrupole_coupling_size_MHz": 7.39, "highest_NQR_line_MHz": 2.22}}}, "structure": {"cell": {"a": 11.475, "b": 6.64, "c": 5.22}, "sites": [["Na", "4a", 0, 0, 0], ["Ca", "4c", 0.2198, 0.25, 0.4934], ["As", "4c", 0.4028, 0.25, 0.9307], ["O", "4c", 0.0399, 0.25, 0.6868], ["O", "4c", 0.397, 0.25, 0.2522], ["O", "8d", 0.1673, 0.5503, 0.2943]], "relaxed_in": "r²SCAN", "starting_structure": "a measured one from the Crystallography Open Database"}, "ground_state": {"method": "r²SCAN", "program": "dft", "energy_above_hull_meV_per_atom": 0, "magnetic_order": "none"}, "notes_on_the_results": {"notes": ["By Löwdin's projections, As's p orbital along the axis of Vzz holds 0.68 electrons, and the two across it 0.68 each on average. These counts move charge from anions to cations, so they compare only between sites with like neighbours, and to about 0.03 electron. In our tests an imbalance of under 0.2 electron followed the gradient poorly.", "The remaining notes are on the crystal's structure and ground state.", "Learned potentials relaxed some other structures of this formula and put them higher, and DFT didn't calculate them, so one may still be lower."]}, "run_times": {"this_property": ["r²SCAN single point with electric field gradients (28 atoms, 108 k-points): 10 s on 16 vCPUs (AMD EPYC).", "r²SCAN single point (28 atoms, 108 k-points): 14 s on 16 vCPUs (AMD EPYC).", "Together these used 6.4 vCPU-minutes."]}}